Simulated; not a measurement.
{"formula": "Ti2GeO6", "space_group": "Ibam", "property": "dielectric response", "method": {"name": "r²SCAN perturbation theory, at 0 K", "program": "dft", "known_error": "In our tests against measurements, in r²SCAN, electronic permittivities under 5, in transition metals' compounds, were typically 10% off (4 crystals)."}, "notes": ["The indices and the reflectance, at normal incidence, hold well below the gap and above the vibrations, and the polarisability is by Clausius and Mossotti's relation. A single permittivity is a mean over directions, and the single index and the reflectance follow from the mean electronic permittivity. The principal indices are listed lowest first, and the birefringence is their spread.", "Tensors have x along a and y in the plane of a and b, and a Born tensor is that of the atom at its site's listed position, with a row for each direction of the field. An element's sites are numbered in the structure's order.", "The listed frequencies are harmonic, at Γ and transverse, with each degenerate set given once, and a negative one is imaginary. Stability away from Γ wasn't calculated.", "The remaining notes are on the crystal's structure and ground state.", "In a wide-gap oxide of Ti, V, Nb, Ta, Mo or W, the gap in r²SCAN is typically 0 to 15% below the measured edge of absorption, by our tests."], "values": {"static_permittivity": null, "electronic_permittivity": 3.13, "ionic_permittivity": null, "refractive_index": 1.77, "principal_refractive_indices": [1.749, 1.776, 1.781], "birefringence": 0.032, "reflectance_below_the_gap": 0.077, "electronic_polarisability_Å3_per_formula_unit": 15.4, "static_permittivity_tensor": null, "electronic_permittivity_tensor": [[3.15, 0, 0], [0, 3.17, 0], [0, 0, 3.06]], "born_charges_e": [{"site": "Ti", "mean": 4.28, "tensor": [[4.66, -0.62, 0], [0.88, 4.33, 0], [0, 0, 3.86]]}, {"site": "Ge", "mean": 4.23, "tensor": [[3.02, 0, 0], [0, 4.66, 0], [0, 0, 5.02]]}, {"site": "O1", "mean": -2.24, "tensor": [[-3.82, -1.9, 0], [-1.8, -2.28, 0], [0, 0, -0.62]]}, {"site": "O2", "mean": -2.08, "tensor": [[-1.18, -0.39, -0.55], [-0.75, -2.19, -1.5], [-0.89, -1.34, -2.88]]}], "infrared_active_frequencies_cm-1": [119, 173, 177, 186, 238, 241, 263, 281, 308, 405, 432, 500, 547, 589, 651, 758, 825, 967, 986], "permittivity_that_each_adds": null, "other_optical_frequencies_cm-1": [-44, 28, 66, 74, 84, 137, 153, 169, 195, 196, 205, 243, 267, 270, 284, 290, 315, 336, 371, 425, 432, 503, 519, 532, 596, 652, 754, 829, 836, 971, 1018, 1023], "highest_polar_longitudinal_frequency_cm-1": 1033}, "structure": {"cell": {"a": 5.346, "b": 11.778, "c": 9.852}, "sites": [["Ti", "8j", 0.2305, 0.335, 0], ["Ge", "4a", 0, 0, 0.25], ["O", "8j", 0.0996, 0.7023, 0], ["O", "16k", 0.1903, 0.0852, 0.3502]], "relaxed_in": "r²SCAN", "starting_structure": "a calculated one from the Alexandria database"}, "ground_state": {"method": "r²SCAN", "program": "dft", "energy_above_hull_meV_per_atom": 119, "magnetic_order": "none"}, "notes_on_the_results": {"notes": ["The static permittivity is too unsure to count as a result. A vibration at Γ is imaginary, at 44i cm⁻¹, so in r²SCAN the crystal would distort, unless zero-point motion or heat holds it. The ions' response holds only at a minimum. Moving the atoms along the vibration at 44i cm⁻¹ would lower the space group to C2/c. As calculated, the static permittivity would be 6.23 along a, 7.20 along b and 6.75 along c, with a mean of 6.73.", "The lowest optical vibration's kinetic energy is 83% O and 11% Ti, and the highest one's 89% O and 11% Ti.", "By site, the lowest vibration's kinetic energy is 74% O2 and 11% Ti.", "The structure's symmetry forbids piezoelectricity.", "The remaining notes are on the crystal's structure and ground state.", "The crystal's relaxation began in space group C2/c with 18 atoms in the primitive cell, and ended within 0.03 Å of the higher symmetry of space group Ibam."]}, "run_times": {"this_property": ["r²SCAN DFPT Γ-point phonons, permittivity and Born charges with their ground state (18 atoms, 36 k-points, further k-points of its own for the field's response): 42 s on 16 vCPUs (AMD EPYC)."]}}